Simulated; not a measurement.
{"formula": "YbAl2", "space_group": "Fd-3m", "property": "relaxed structure and ground state", "method": {"name": "rev-vdW-DF2", "program": "VASP 6.6.1", "in_general": "The crystal is relaxed with density functional theory in VASP, a plane-wave PAW code, using rev-vdW-DF2, a nonlocal van der Waals functional, with spin. DFT starts from a learned potential's guess (PET-MAD or PET-OMat) where that lies near the starting structure, and from the starting structure too where the guess goes far. A few collinear magnetic orders are tried wherever a moment survives, and the relaxation keeps the starting symmetry unless such an order lowers it. All this is at 0 K, for perfectly ordered crystals, without zero-point energy, spin–orbit coupling or a Hubbard U. VASP gives the energies, forces and stresses, and our own optimiser moves the atoms and the cell, with the stress corrected for the finite cutoff."}, "notes": ["Yb's 4f electrons are in the valence. Functionals often place such levels poorly, and we haven't tested rev-vdW-DF2 on them."], "structure": {"origin_choice": 2, "cell": {"a": 7.83}, "sites": [["Yb", "8a", 0.125, 0.125, 0.125], ["Al", "16d", 0.5, 0.5, 0.5]], "relaxed_in": "rev-vdW-DF2", "starting_structure": "a calculated one from the Materials Project", "before_relaxation": {"space_group": "Fd-3m", "origin_choice": 2, "cell": {"a": 7.973}, "sites": [["Yb", "8a", 0.125, 0.125, 0.125], ["Al", "16d", 0.5, 0.5, 0.5]]}}, "values": {"volume_Å3_per_atom": 20.0, "density_g_per_cm3": 6.28, "formation_energy_eV_per_atom": -0.441, "band_gap_eV": 0.0, "magnetic_order": "none"}, "notes_on_the_results": {"notes": ["Relaxed YbAl₂: space group Fd-3m, 6 atoms in the primitive cell, 20.00 Å³ per atom, 6.28 g/cm³", "Neighbours: Yb has 12 Al at 3.25 Å and 4 Yb at 3.39 Å. Al has 6 Al at 2.77 Å and 6 Yb at 3.25 Å [icosahedron].", "Formation energy: −0.441 eV per atom, from fcc Yb (space group Fm-3m) and fcc Al (space group Fm-3m).", "Magnetism: no moments. No lower state came from starting with parallel spins.", "Band gap (rev-vdW-DF2): none, so it is a metal. The density of states at the Fermi level, averaged over about 0.1 eV, is 0.90 per eV per atom."]}, "run_times": {"this_calculation": ["VASP, rev-vdW-DF2 single point, 4 runs (6 atoms): from 26 s (4×4×4 k-mesh, spin-polarised, light settings) to 48 s (6×6×6 k-mesh, spin-polarised, light settings) on 16 vCPUs, summing to 2.5 min.", "The learned potential PET-OMat, finite-difference Hessian to precondition DFT's relaxation (6 atoms): 9 s on 4 vCPUs (AMD EPYC).", "VASP, rev-vdW-DF2 relaxation (6 atoms, 6×6×6 k-mesh, 7 steps): 3.5 min on 16 vCPUs (Intel Xeon).", "VASP, rev-vdW-DF2 single point with band energies (6 atoms, 7×7×7 k-mesh, bands at 45 k-points): 47 s on 16 vCPUs (AMD EPYC).", "Together these used 1.8 vCPU-hours."]}}